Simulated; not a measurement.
{"formula": "Ti2Co2Sn", "space_group": "R-3m", "property": "optical response and colour of a metal", "method": {"name": "r²SCAN", "program": "dft", "known_error": "In our tests on 21 metals, its reflectance near 633 nm missed the measured one by 4 percentage points in the median, but by 19 to 28 in copper, TiN and AuAl₂, and in an earlier test by 38 in VN."}, "notes": ["The spectrum is that of independent particles, without local fields or spin–orbit coupling. The free electrons' damping isn't calculated, but taken as 0.1 eV. The transitions between bands are smeared by 0.1 eV, and their lifetimes, which would smooth peaks and dips, are left out.", "A reflectance is a flat surface's at normal incidence, and the colour is that of its mirror reflection in daylight. They and ε are means over polarisations. The film is free-standing and has that mean ε, and the sunlight is AM1.5G. The sphere is far smaller than the wavelength, and a value for a range is a mean over photon energy.", "These are the figures of the magnetic order that is given, and can change much with that order. The plasma energy and colour can be far off if the moments are false.", "The lowest plasmon is taken as the first energy at which ε₁ rises through zero with an ε₂ under 2, or under 5 if that zero is sharp. The strongest peak of energy loss can lie far higher. Over 8 eV ε₁ often grazes zero, so the plasmon can be many eV wide, and another zero could have counted. Its energy hasn't been tested against measurement.", "The remaining notes are on the crystal's structure and ground state.", "r²SCAN puts the magnetic metals Cr, Fe and Co too low in energy beside many of their compounds, so one that has been made can seem unstable, most of all where that element is among its competing phases.", "r²SCAN can give a metal moments that are too large, or that the real one lacks, and can choose the wrong order."], "structure": {"cell": {"a": 4.293, "c": 13.65}, "sites": [["Ti", "6c", 0, 0, 0.2127], ["Co", "6c", 0, 0, 0.4072], ["Sn", "3a", 0, 0, 0]], "relaxed_in": "r²SCAN", "starting_structure": "a calculated one from the Alexandria database"}, "values": {"unscreened_plasma_energy_of_free_electrons_eV": 3.44, "least_unscreened_plasma_energy_over_polarisations_eV": 3.28, "polarisation_of_plasmon_and_onset": "none, as they are those of the mean ε", "lowest_plasmon_eV": 16.38, "interband_onset_eV": null, "reflectance_percent": {"450 nm": 56, "550 nm": 53, "633 nm": 55, "650 nm": 56}, "permittivity_at_633_nm": {"ε1": 6.2, "ε2": 27}, "interband_ε2": {"0.5 eV": 16, "0.75 eV": 14, "1 eV": 17, "1.25 eV": 23, "1.5 eV": 23, "2 eV": 25, "3 eV": 17, "5 eV": 9.2}, "colour_CIELAB": {"L*": 78, "a*": 1, "b*": -2, "C*": 2}, "sunlight_absorbed_by_an_opaque_piece_percent": 47, "daylight_through_a_10_nm_film_percent": 18, "width_of_hyperbolic_range_eV": 0.0, "absorption_of_a_small_sphere_in_water_um2_per_um3": {"400 to 700 nm": 11, "700 to 1350 nm": 3.5}, "mean_interband_ε2_from_800_to_2500_nm": 19}, "ground_state": {"method": "r²SCAN", "program": "dft", "energy_above_hull_meV_per_atom": 91, "magnetic_order": "ferrimagnetic"}, "notes_on_the_results": {"notes": ["The free electrons' plasma energy is 3.44 eV (3.5 across c and 3.3 along c). The mean ε₁ first rises through zero at 0.67 eV, but with an ε₂ of 18 that is too damped to count as a plasmon. The lowest zero that is sharp, or has little loss, is the plasmon at 16.38 eV.", "Up to 8 eV, the mean ε₂ of the transitions between bands has a local peak of 29 at 1.8 eV. It is already over 1 at 0.3 eV, the lowest energy that is looked at, so no onset is given. A clear window, in which it stays under 1 just above the plasmon, is looked for only where the plasmon lies under 5 eV.", "The absorption of a small sphere of it in water has no strong, clear peak between 0.5 and 5 eV, but rises to 56 μm² per μm³ by 5 eV. The sphere's plasmon needs ε₁ near −3.5 and a small ε₂.", "From 3.43 eV to 3.83 eV, ε₁ is negative for one polarisation and positive for another, and that is the widest of several such stretches. But to count as hyperbolic it has to be larger in size than ε₂ in both, and no such range is 0.05 eV wide. Within that stretch it comes nearest at 3.64 eV, where ε is −2.0 + 15i across c and 0.62 + 12i along c."]}, "run_times": {"this_property": ["r²SCAN single point with independent-particle optics (5 atoms, 1,600 k-points, 81 bands, k·p interpolation between the k-points, spin-polarised): 67 s on 4 vCPUs (AMD EPYC)."]}}